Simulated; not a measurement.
{"step": "Ti(C6H6)* → Ti* + C6H6*", "abbreviations": {"C6H6": "benzene, C6H6"}, "face": "C49-TiSi₂(021)", "about": "Part of a network of reactions for the thermal atomic layer deposition of TiSi2 on itself. The slab was cut from the crystal at rev-vdW-DF2's lattice (a = 3.537, b = 13.585, c = 3.572 Å), and is 8.6 Å thick, with its lowest 56% of atoms held and Si outermost. In rev-vdW-DF2 it had the lowest surface energy, by only 0.1%, of 34 endings of 9 low-index faces that aren't polar, each in its smallest cell, at chemical potentials midway between those of the film's equilibria with its two neighbouring solids. In rev-vdW-DF2's tests of this slab with Cl, CO and an adatom, a finer k-mesh than the energies' moved an energy of adsorption by up to 0.010 eV (0.7%), a wider cell (where the site was the same) by 0.01 eV (0.8%), and more held layers by 0.04 eV (3.3%), where the percentages are of those energies' mean size. By rev-vdW-DF2's static energies this ending would take up more Si even at the film's Si-poor limit, so a lone fragment here binds to a face that would probably be partly covered. The solid TiSi2 of a cycle's reactions is the usual form, against which this one's static energy is -0.015 eV an atom in rev-vdW-DF2. The film is taken to be this form of the crystal, though it may grow in another, or be amorphous.", "method": "Plane-wave PAW DFT in our DFT code. rev-vdW-DF2 made the structures and vibrations, from starts that learned potentials proposed, and r²SCAN+rVV10, optB88-vdW and RPBE are single points on those structures. optB88-vdW is close kin to rev-vdW-DF2, so their agreement shows little, and RPBE has no dispersion, so it binds large fragments too weakly. A star marks what is adsorbed. Each fragment is alone in its cell on a clean face, where a film that grows is crowded and rough. Energies are electronic, with no zero-point energy unless they say so. The slab is Ti30Si60, with its lowest 50 atoms held, in a cell of 1.36 nm² by 25 Å, with a dipole correction. Its k-mesh is 2×2 shifted for structures and 3×3 for energies, which are extrapolated from a Gaussian smearing of 0.2 eV. Each energy had a search for lower electronic states. rev-vdW-DF2's also tested for a magnet, and the other methods have spin only where it found one. Wavenumbers are with the slab held still, so by the reduced mass the stretch of a bond to one of its atoms is too low, by up to about half where that atom is much the lighter. Reactants and products are each at their lowest found, and apart, from runs that aren't among those timed here. Atoms count as bonded within 1.22 times the sum of their covalent radii plus 0.1 Å, and hollows of different stacking aren't told apart.", "search": "The learned potential PET-MAD began 64 scans, and refined the lowest, which it also tried at 24 other places. Another learned potential climbed from 32 copies of the lowest tops. DFT tried 2 of the lowest paths, and a lower one may exist. Moves between sites and conformers are taken to be faster than the step. One calculator jumped between all these structures, which is the likely cause of any warning on its trajectory's energy.", "known_errors": ["Against 15 barriers of small molecules on Ru, Rh, Ir and NiAl, derived from measurements (three are those of functionals that match molecular beams, one of them RPBE), the mean absolute error was 0.41 eV (46% of the mean size) in rev-vdW-DF2, 0.50 (55%) in r²SCAN+rVV10, 0.35 (39%) in optB88-vdW and 0.16 (18%) in RPBE. On average rev-vdW-DF2 put the 7 from the gas 0.56 eV (77%) too low, the 5 splittings on the surface 0.29 eV (31%) too low and the 3 recombinations 0.28 eV (22%) too high. In rev-vdW-DF2, 29 differences between them of over 0.2 eV (0.87 on average) were 58% off, and 86% had the right sign. So rev-vdW-DF2 missed our pass mark (0.2 eV and 25%, with differences under 50% off and 85% right in sign). RPBE met it. Trends between faces are barely tested. No measured case had a halogen, a precursor or a large ligand, or was on Mo or a silicide.", "In all 26 whole reactions that were checked against tabulated enthalpies (of metal halides, carbonyls and RuO₄), all four methods put the way from the gaseous precursor to the film too far uphill, by a mean 1.6 to 1.9 eV a molecule (47% to 57% of the mean size). Their spread doesn't show this error, and how it's shared among the steps is unknown.", "A random 162 steps were searched again on PET-MAD alone, about three times as hard and from another seed. In rev-vdW-DF2 its top was over 0.1 eV lower (about 14% of a typical barrier) in 24, and that much higher in 11. Only 10 of the lower ones were converged saddles that lead to the products, and those were at most 0.5 eV lower.", "As a test of the program alone, VASP made r²SCAN+rVV10 single points on the same structures for 1099 steps of smaller fragments without spin. Its barriers differed from our DFT code's by a mean 0.004 eV (0.6% of their mean size), and by at most 0.03."], "outcome": "On the lowest proposed path DFT couldn't converge this step's saddle, so the barrier is only an estimate, which may be too high or too low. The top is no stationary point: DFT relaxed it with its reacting coordinates held where PET-MAD's path was highest, and with springs on any other bond within the adsorbate that was about to part. ", "reaction_energy_eV": {"rev-vdW-DF2": 1.69, "r²SCAN+rVV10": 1.82, "optB88-vdW": 1.57, "RPBE": 1.28, "range": "0.54 eV, 34% of their mean size (0.25 eV without RPBE)", "signs": "agree"}, "in_rev-vdW-DF2": {"apart": {"Ti(C6H6)*": "Ti to 4 Si and 2 Ti", "Ti*": "Ti to 4 Si and 2 Ti", "C6H6*": "no bond to the slab"}, "at_the_top": {"bonds_to_the_slab_Å": {"Ti1–Ti(s)": [2.44], "Ti1–Si(s)": [2.57, 2.6, 2.68, 2.71]}, "own_bonds_Å": {"C2–C4": 1.4, "C4–C6": 1.4, "C6–C8": 1.4, "C8–C10": 1.4, "C2–C12": 1.4, "C10–C12": 1.4}, "bader_charge_e": 0.94, "bader_charges_e": {"Ti1": 0.96, "C2": -0.03, "C4": -0.02, "C6": -0.02, "C8": -0.03, "C10": -0.03, "C12": -0.02}, "work_function_eV": {"clean": 4.95, "with_it": 4.36}, "d_band_centre_of_the_bonded_atoms_when_clean_eV": 1.01, "moment_of_the_cell_μB": 0.89, "largest_move_of_a_slab_atom_Å": 0.16, "wavenumbers_cm-1": "3i 33 39 73 82 92 140 160 227 396 399 600 602 667 699 831 833 946 952 979 990 998 1032 1037 1145 1163 1165 1337 1339 1465 1467 1579 1581 3050 3070 3076 3085 3092 3097"}}, "run_times": ["a search for a fragment's poses with the learned potential PET-MAD (103 atoms): 704 s on 16 vCPUs (AMD EPYC).", "a search for a step's saddles with the learned potential PET-MAD (103 atoms): 2,899 s on 16 vCPUs (Intel Xeon).", "rev-vdW-DF2 search for a saddle and its ends in our DFT code, with the learned potential PET-MAD choosing the steps, 2 runs (103 atoms): 1,521 to 7,347 s each on 16 vCPUs (AMD EPYC, Intel Xeon).", "rev-vdW-DF2 relaxation of a slab in our DFT code (90 atoms): 52 s on 16 vCPUs (Intel Xeon).", "rev-vdW-DF2 single point on a slab in our DFT code, with a search for lower electronic states, 2 runs (90 atoms): 31 to 283 s each on 16 vCPUs (AMD EPYC, Intel Xeon).", "r²SCAN+rVV10 single point on a slab in our DFT code, with a search for lower electronic states (90 atoms): 119 s on 16 vCPUs (AMD EPYC).", "optB88-vdW single point on a slab in our DFT code, with a search for lower electronic states (90 atoms): 33 s on 16 vCPUs (AMD EPYC).", "RPBE single point on a slab in our DFT code, with a search for lower electronic states (90 atoms): 44 s on 16 vCPUs (AMD EPYC).", "searches for saddles and their ends with a learned potential, and not DFT (103 atoms): 15 s on one shared H100.", "rev-vdW-DF2 single point on a slab in our DFT code, with a search for lower electronic states (103 atoms): 418 s on 32 vCPUs (Intel Xeon).", "r²SCAN+rVV10 single point on a slab in our DFT code, with a search for lower electronic states (103 atoms): 172 s on 32 vCPUs (AMD EPYC).", "optB88-vdW single point on a slab in our DFT code, with a search for lower electronic states (103 atoms): 209 s on 32 vCPUs (AMD EPYC).", "RPBE single point on a slab in our DFT code, with a search for lower electronic states (103 atoms): 221 s on 32 vCPUs (Intel Xeon).", "rev-vdW-DF2 force constants of an adsorbate by finite differences in our DFT code, 3 runs (103 atoms): 764 to 2,550 s each on 16 vCPUs (AMD EPYC, Intel Xeon)."]}